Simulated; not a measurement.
{"reaction": "BMe3 + H2S → BMe2(SH) + CH4", "what": "Exchange of Me in trimethylborane with H2S, in the gas", "ligands": {"Me": "methyl", "SH": "sulfanyl"}, "about": "Each species is calculated as one uncharged molecule in vacuum, in its lowest form found, whatever its form in a real solid, liquid or vapour. Molecules are chosen to fill series, and some have never been made.", "series": ["Exchange of Me in MMe3 with H2S, in the gas", "Exchange of X in BX3 with H2S, in the gas", "Exchange of Me in BMe3 with a co-reactant, in the gas"], "method": {"program": "The DFT code, in Gaussian basis sets, with all electrons and scalar relativity (X2C).", "structures": "Shapes, conformers and spins were searched with the learned potential OrbMol-v2. The lowest few of each spin were then relaxed in PBE0-D3(BJ), which also gave the harmonic vibrations. That used x2c-TZVPPall on C and H, and the energies' basis on other atoms.", "energies": "Single points on those structures, each with a search for lower electronic states, in x2c-TZVPPall (quadruple zeta from K on) with added diffuse functions, and with no counterpoise correction. Open shells are unrestricted, and so is a singlet where that lowers it. Each species has the spin that is lowest in ωB97M-V, which is the main method. ωB97M(2) is a double hybrid.", "CCSD(T)": "On restricted Hartree–Fock orbitals, in x2c-TZVPPall, plus MP2's change on going to x2c-QZVPPall with added diffuse functions. Hf to Hg instead have cc-pwCVTZ-PP and cc-pwCVQZ-PP, with core potentials. The valence is correlated, with any shells just under it, and the rest is frozen. It isn't extrapolated to a complete basis.", "thermal_terms": "An ideal gas at 1 bar, of rigid rotors with PBE0-D3(BJ)'s unscaled harmonic vibrations. The entropy of modes under about 100 cm⁻¹ is damped by Grimme's formula. Only one conformer counts, so entropies and free energies of floppy molecules are rough. All the methods share these terms, and the spin–orbit shift.", "charges_and_bond_orders": "Intrinsic charges and spin populations come from the DFT code's own form of intrinsic atomic orbitals, and bond orders are Wiberg–Mayer indices in similar orbitals.", "spin_orbit_coupling": "Only degenerate radicals' first-order lowering is counted, from their PBE0 orbitals, or for a free atom from the DFT code's built-in PBE atom."}, "check_against_measurements": "This reaction counts as unchecked, as the check had too few cases like it. On 30 measured exchange enthalpies (nearly all the mean, per ligand, of replacing all of a centre's halides, methyls or hydrides with HF or water), ωB97M-V is off by a mean of 5 kJ/mol (11%), and passes the marks that were set beforehand.", "check_of_the_search": "Of 139 random reactions that were searched again, with 2.5 times the effort and other random starts, 0 of 263 species and 2 of 32 saddles came out over 4 kJ/mol lower. The largest fall in a barrier was 41 kJ/mol (13%). The reaction enthalpies moved by a mean of 0.1 kJ/mol (0.04%). That leaves out 1 whose repeat hadn't ended.", "products_less_reactants": {"enthalpy_at_298_K_kJ_per_mol": {"ωB97M-V": -80.4, "PBE0-D3(BJ)": -85.4, "r²SCAN-D4": -87.3, "ωB97M(2)": -84.5, "CCSD(T)": -84.5}, "agreement": "The 5 values agree on its sign. They span 7 kJ/mol, or 9% of ωB97M-V's.", "its_parts_kJ_per_mol": {"ωB97M-V electronic energy": -89.6, "spin–orbit shift": 0.0, "PBE0-D3(BJ) zero-point energy": 11.0, "heating to 298 K": -1.8}, "PBE0-D3(BJ)_entropy_at_298_K_J_per_mol_K": -16, "ωB97M-V_Gibbs_energy_at_1_bar_kJ_per_mol": {"298 K": -76, "500 K": -73, "700 K": -71}, "D3(BJ)_dispersion's_part_of_PBE0's_value_kJ_per_mol": -1.1}, "barrier": {"path": "One step, in the reactant's spin, in which one molecule of the co-reactant binds to the centre, and passes a hydrogen to the leaving ligand's donor atom. No other mechanism was searched, and one may be faster. Any complex of the two reactants isn't calculated here. Where a Lewis acid meets a base such as NH3 or H2O, the barrier from their complex can be higher by 100 kJ/mol or more.", "search": "It's the lowest found in 16 tries with the learned potential OrbMol-v2, refined in PBE0-D3(BJ). Only the potential's own saddle, which lies close by, was followed downhill to both sides.", "check_against_measurements": "This kind of step is unchecked, as the check had no such case. A check on 9 measured activation energies (of β-hydride elimination from alkyls of B, Al and Ga, and of the decay of SiH4, Si2H6 and GeH4) missed its marks, as only 5 gave a saddle in PBE0. With ωB97M-V added for such saddles, 9 of the same cases give one, and ωB97M-V is off by a mean of 10 kJ/mol (6.3%), and most on Si2H6, whose saddle lies under its products. Its changes between like molecules are 83% off, and too few are clear for a verdict.", "from_the_separate_reactants_to_the_saddle_without_tunnelling": {"enthalpy_at_298_K_kJ_per_mol": {"ωB97M-V": 95.3, "PBE0-D3(BJ)": 70.2, "r²SCAN-D4": 71.3, "ωB97M(2)": 94.5, "CCSD(T)": 92.6}, "agreement": "The 5 values agree on its sign. They span 25 kJ/mol, or 26% of ωB97M-V's.", "its_parts_kJ_per_mol": {"ωB97M-V electronic energy": 93.0, "spin–orbit shift": 0.0, "PBE0-D3(BJ) zero-point energy": 9.8, "heating to 298 K": -7.5}, "PBE0-D3(BJ)_entropy_at_298_K_J_per_mol_K": -168, "ωB97M-V_Gibbs_energy_at_1_bar_kJ_per_mol": {"298 K": 145, "500 K": 177, "700 K": 207}, "D3(BJ)_dispersion's_part_of_PBE0's_value_kJ_per_mol": -13.0}, "saddle_in_PBE0-D3(BJ)": {"imaginary_wavenumber_cm⁻¹": 920, "breaking": [{"bond": "S–H", "length_Å": 1.613, "order": 0.4}, {"bond": "B–C", "length_Å": 1.754, "order": 0.66}], "forming": [{"bond": "C–H", "length_Å": 1.442, "order": 0.24}, {"bond": "B–S", "length_Å": 2.104, "order": 0.64}], "moving_hydrogen's_intrinsic_charge_e": 0.28, "centre's_intrinsic_charge_e": 0.15, "atoms_Å": "B 0.000 0.000 0.000; C 1.399 0.041 -0.748; H 2.115 0.634 -0.169; H 1.354 0.483 -1.748; H 1.818 -0.963 -0.852; C -0.161 -0.688 1.418; H 0.480 -0.189 2.153; H -1.181 -0.656 1.809; H 0.146 -1.736 1.379; C -0.657 1.625 0.065; H 0.120 1.981 0.745; H -1.619 1.757 0.562; H -0.610 2.247 -0.832; S -1.273 -0.966 -1.368; H -1.105 0.502 -0.721; H -2.265 -1.237 -0.505"}}, "rates": {"method": "Transition-state theory for this one path, with no tunnelling or recrossing, for a free precursor molecule in 100 Pa of the co-reactant. It's capped where the step or its reverse would outrun the collisions of hard spheres 5 Å across. Where the two bind by over about 90 kJ/mol, most of the precursor can be held as their complex, and reacts more slowly than this. It's the forward rate alone, in the high-pressure limit, so a small molecule at a reactor's pressure can be far slower, and a surface far faster. The rates aren't checked against measurements, and an error of 10 kJ/mol changes one 8-fold at 300 °C. The methods share their entropies, whose error can be tenfold too, and isn't in the spread.", "200 °C": {"log10_of_the_rate_per_s": {"ωB97M-V": -9.1, "PBE0-D3(BJ)": -6.3, "r²SCAN-D4": -6.4, "ωB97M(2)": -9.0, "CCSD(T)": -8.8}, "spread_across_methods_in_powers_of_ten": 2.8, "in_ωB97M-V": {"set_by": "the saddle", "ΔH_kJ_per_mol": 95, "log10_of_the_prefactor_of_exp(−ΔH/RT)_per_s": 1.4}}, "300 °C": {"log10_of_the_rate_per_s": {"ωB97M-V": -7.1, "PBE0-D3(BJ)": -4.8, "r²SCAN-D4": -4.9, "ωB97M(2)": -7.0, "CCSD(T)": -6.8}, "spread_across_methods_in_powers_of_ten": 2.3, "in_ωB97M-V": {"set_by": "the saddle", "ΔH_kJ_per_mol": 96, "log10_of_the_prefactor_of_exp(−ΔH/RT)_per_s": 1.6}}, "400 °C": {"log10_of_the_rate_per_s": {"ωB97M-V": -5.6, "PBE0-D3(BJ)": -3.7, "r²SCAN-D4": -3.8, "ωB97M(2)": -5.6, "CCSD(T)": -5.4}, "spread_across_methods_in_powers_of_ten": 1.9, "in_ωB97M-V": {"set_by": "the saddle", "ΔH_kJ_per_mol": 96, "log10_of_the_prefactor_of_exp(−ΔH/RT)_per_s": 1.8}}}, "species": [{"species": "BMe3", "name": "trimethylborane", "formula": "C3H9B", "spin": "singlet", "starts_relaxed": {"by the learned potential": 16, "by DFT, until clearly higher": 1}, "in_PBE0-D3(BJ)": {"bonds_to_the_centre": [{"ligand": "Me", "count": 3, "distances_Å": {"B–C": 1.568}, "bond_order": 1.03, "relaxed_force_constant_N_per_m": 368, "ligand's_intrinsic_charge_e": -0.14}], "angles_degrees": {"C–B–C": [120]}, "centre's_charge_e": {"intrinsic": 0.41, "Bader": 2.01}, "dipole_moment_D": 0.0, "highest_filled_level_eV": -8.5, "orbital_gap_eV": 8.29, "zero_point_energy_kJ_per_mol": 295.4, "entropy_at_298_K_J_per_mol_K": 322, "strongest_harmonic_infrared_bands_[cm⁻¹,km/mol]": [[985, 27], [1180, 108], [1324, 262], [3081, 29], [3124, 89]], "atoms_Å": "B 0.000 0.000 0.000; C 1.081 -0.205 -1.118; H 1.787 0.635 -1.079; H 0.628 -0.141 -2.113; H 1.655 -1.131 -1.052; C -0.105 -1.022 1.185; H 0.853 -1.059 1.718; H -0.892 -0.817 1.913; H -0.245 -2.036 0.796; C -0.974 1.227 -0.068; H -1.012 1.754 0.891; H -1.993 0.848 -0.220; H -0.764 1.949 -0.860"}}, {"species": "H2S", "name": "hydrogen sulfide", "formula": "H2S", "smiles": "S", "spin": "singlet"}, {"species": "BMe2(SH)", "name": "dimethyl(sulfanyl)borane", "formula": "C2H7BS", "spin": "singlet", "starts_relaxed": {"by the learned potential": 24, "by DFT, until clearly higher": 1}, "in_PBE0-D3(BJ)": {"bonds_to_the_centre": [{"ligand": "Me", "count": 2, "distances_Å": {"B–C": 1.566}, "bond_order": 1.03, "relaxed_force_constant_N_per_m": 373, "ligand's_intrinsic_charge_e": -0.12}, {"ligand": "SH", "count": 1, "distances_Å": {"B–S": 1.796}, "bond_order": 1.36, "relaxed_force_constant_N_per_m": 313, "ligand's_intrinsic_charge_e": 0.04}], "angles_degrees": {"C–B–C": [121], "C–B–S": [116, 122]}, "centre's_charge_e": {"intrinsic": 0.2, "Bader": 1.93}, "dipole_moment_D": 1.16, "highest_filled_level_eV": -7.85, "orbital_gap_eV": 7.41, "zero_point_energy_kJ_per_mol": 228.8, "entropy_at_298_K_J_per_mol_K": 326, "strongest_harmonic_infrared_bands_[cm⁻¹,km/mol]": [[1116, 181], [1181, 25], [1326, 32], [1338, 79], [3132, 34]], "atoms_Å": "B 0.000 0.000 0.000; C 1.355 -0.475 0.625; H 1.607 0.192 1.458; H 2.204 -0.482 -0.059; H 1.254 -1.471 1.066; C -1.356 -0.170 0.770; H -1.266 0.215 1.791; H -2.218 0.302 0.298; H -1.574 -1.238 0.875; S -0.092 0.780 -1.616; H 1.207 0.723 -1.952"}}, {"species": "CH4", "name": "methane", "formula": "CH4", "smiles": "C", "spin": "singlet"}], "run_times": ["search over shapes, conformers and spins, with the learned potential OrbMol-v2, 4 runs (3 to 13 atoms): 17 to 24 s each on 4 vCPUs (AMD EPYC).", "PBE0-D3(BJ) relaxations and vibrations, in the DFT code, 4 runs (3 to 13 atoms): 7 to 71 s each on 4 vCPUs (AMD EPYC).", "single points in four functionals, with PBE0's charges and bond orders, in the DFT code, 5 runs (3 to 16 atoms): 10 to 91 s each on 4 vCPUs (AMD EPYC).", "CCSD(T) in a triple-zeta basis, and MP2 in a quadruple-zeta one, in the DFT code, 2 runs (11 to 13 atoms): 21 to 32 s each on 8 vCPUs (AMD EPYC).", "CCSD(T) in a triple-zeta basis, and MP2 in a quadruple-zeta one, in the DFT code, 2 runs (3 to 5 atoms): 5 to 7 s each on 4 vCPUs (AMD EPYC).", "search for the saddle point, with the learned potential OrbMol-v2 (16 atoms): 193 s on 4 vCPUs (AMD EPYC).", "PBE0-D3(BJ) saddle search and vibrations, in the DFT code (16 atoms): 69 s on 4 vCPUs (AMD EPYC).", "CCSD(T) in a triple-zeta basis, and MP2 in a quadruple-zeta one, in the DFT code (16 atoms): 70 s on 16 vCPUs (AMD EPYC)."]}